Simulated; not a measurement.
{"formula": "Li2AgLaBr6", "space_group": "R3", "property": "relaxed structure and formation energy", "method": {"name": "r²SCAN+rVV10", "program": "dft"}, "notes": ["A learned potential took the relaxation's first steps, and DFT finished it. No distortion of lower symmetry was looked for, except any that an order of spins or orbitals brings, so the crystal may be unstable against one.", "The hull is built from a list of measured and predicted phases of these elements, in the same method. Most of those were relaxed by a learned potential and then loosely by DFT, which in a few left the potential's cell as it was.", "In our tests the cohesive energies of 22 transition metals missed by 0.4 eV per atom on average, and a compound carries its elements' errors in proportion.", "A label such as Li1 counts that element's sites, in the structure's order.", "The formation energy is relative to bcc Li, fcc Ag, double hcp La and solid Br₂.", "Our list of phases has no other structure of this formula, so none was compared.", "r²SCAN+rVV10 puts Cu's and Ag's filled d levels too high, so such a compound's gap is typically 1 to 2 eV too narrow, and can close."], "structure": {"cell": {"a": 7.049, "c": 19.056}, "sites": [["Li", "3a", 0, 0, 0], ["Li", "3a", 0, 0, 0.4969], ["Ag", "3a", 0, 0, 0.2038], ["La", "3a", 0, 0, 0.694], ["Br", "9b", 0.0041, 0.6366, 0.257], ["Br", "9b", 0.0106, 0.3786, 0.7597]], "relaxed_in": "r²SCAN+rVV10", "before_relaxation": {"source": "a calculated one from the Alexandria database", "space_group": "R3", "cell": {"a": 7.155, "c": 19.491}, "sites": [["Li", "3a", 0, 0, 0], ["Li", "3a", 0, 0, 0.4944], ["Ag", "3a", 0, 0, 0.2028], ["La", "3a", 0, 0, 0.6908], ["Br", "9b", 0.0077, 0.6399, 0.2567], ["Br", "9b", 0.0128, 0.3724, 0.7585]]}}, "values": {"formation_energy_eV_per_atom": -1.641, "energy_above_hull_meV_per_atom": 60, "cohesive_energy_eV_per_atom": 3.59, "band_gap_eV": 3.58, "gap_is_direct": true, "least_direct_gap_eV": 3.58, "density_g_per_cm3": 4.5, "volume_Å3_per_atom": 27.33, "magnetic_order": "none", "dimensions_of_bonding": 3, "is_polar": true, "nearest_neighbours_Å": {"Li–Br": 2.65, "Ag–Br": 2.77, "La–Br": 2.91}, "neighbours": {"Li1": "6 Br (3 at 2.69 and 3 at 2.80 Å) [LiBr₆ octahedron, angles 84 to 94°]", "Li2": "6 Br (3 at 2.65 and 3 at 2.85 Å) [LiBr₆ octahedron, angles 85 to 97°]", "Ag": "6 Br (3 at 2.77 and 3 at 3.02 Å) [AgBr₆ octahedron, angles 77 to 107°]", "La": "6 Br (3 at 2.91 and 3 at 2.97 Å) [LaBr₆ octahedron, angles 81 to 103°]", "Br1": "2 Li at 2.69 and 2.85 Å, 1 Ag at 2.77 Å and 1 La at 2.97 Å", "Br2": "2 Li at 2.65 and 2.80 Å, 1 La at 2.91 Å and 1 Ag at 3.02 Å"}, "shortest_distances_of_other_pairs_Å": {"Li–La": 3.76, "Li–Ag": 3.88}, "lowest_mixture_of_other_formulas": [{"formula": "LaBr3", "space_group": "P6_3/m", "share_of_atoms": 0.4, "formation_energy_eV_per_atom": -2.301, "structure_is_from": "the Materials Project"}, {"formula": "LiBr", "space_group": "Fm-3m", "share_of_atoms": 0.4, "formation_energy_eV_per_atom": -1.736, "structure_is_from": "the Materials Project"}, {"formula": "AgBr", "space_group": "Fm-3m", "share_of_atoms": 0.2, "formation_energy_eV_per_atom": -0.436, "structure_is_from": "the Materials Project"}], "energy_above_that_mixture_meV_per_atom": 60}, "notes_on_the_results": {"notes": ["Through its 6 Br, Li1 shares a face with 1 Ag, edges with 3 La, and corners with 6 Li (Li–Br–Li 139 to 141°) and 3 Ag. Through its 6 Br, Li2 shares a face with 1 La, edges with 3 Ag, and corners with 6 Li (Li–Br–Li 139 to 141°) and 3 La. Through its 6 Br, Ag shares a face with 1 Li, edges with 3 Li, and corners with 3 Li and 6 La. Through its 6 Br, La shares a face with 1 Li, edges with 3 Li, and corners with 3 Li and 6 Ag.", "No moments survive from a start with parallel spins.", "The band gap is direct, at a point near k = (0, 0, 0.79). The conduction bands are as low at the zone-boundary point k = (0, 0, 1.5), to within 0.01 eV. Here k is in the reciprocal axes of the conventional cell."], "on_the_method": {"known_error": "On compounds with a large volume per atom in our tests, it missed measured formation enthalpies by 0.06 eV per atom and volumes by 1.7% on average. Its competing phases and elements may have used any of our builds. Put on one zero, their energies agreed within 0.13 meV per atom in nine of ten, but about one magnetic run in fifty ended in another state."}}, "run_times": {"relaxation_and_ground_state": ["The learned potential PET-MAD, first guess at the structure, which DFT may not use (10 atoms): 16 s on 4 vCPUs (Intel Xeon).", "r²SCAN+rVV10 single point, 2 runs (10 atoms): 20 s (50 k-points, spin-polarised) and 27 s (162 k-points) on 4 vCPUs (Intel Xeon).", "r²SCAN+rVV10 relaxation (10 atoms, 50 k-points, 6 steps): 12 s on 16 vCPUs (Intel Xeon).", "r²SCAN+rVV10 single point with band energies, 3 runs (10 atoms, 50 k-points): from 14 s (bands at 21 k-points) to 35 s (bands at 41 k-points) on 4 vCPUs (Intel Xeon), summing to 65 s.", "Together these used 12 vCPU-minutes."]}}